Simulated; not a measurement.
{"formula": "Cr3Sn2Se6", "space_group": "C2/m", "property": "Mössbauer parameters", "of": {"nucleus": "119Sn"}, "method": {"name": "r²SCAN", "program": "dft", "known_error": "In our tests its isomer shifts missed 27 measured ones by 0.12 mm/s on average, and its splittings were typically a quarter off, and too large for tin(II)."}, "notes": ["The parameters are for atoms at rest. Velocities are for the γ ray of 23.87 keV. The splitting has the sign of eQVzz, for the excited level's tabulated quadrupole moment Q of −132 mb (Stone, IAEA, INDC(NDS)-0833, 2021).", "The hyperfine field rests on the calculated magnetic order, leaves out its orbital and dipolar parts, and isn't given as a value. At Sb in Pd₂MnSb it was 15% too large (Phys. Rev. C 13, OSTI 7362589).", "The isomer shift is against CaSnO₃ or SnO₂, from the density at the nucleus by a straight line that is fitted to the measured shifts of 27 sites. How well it ranks similar crystals hasn't been tested.", "Spin–orbit coupling is left out, which can move the gradients at and beside Sn. In our tests it moved some heavy elements' by next to nothing, and Bi's in Bi₂Se₃ by over half.", "The gradients are those of the magnetic state, whose order, uneven filling of the orbitals or slight distortion can give a site a gradient or an asymmetry that the structure's symmetry forbids.", "The remaining notes are on the crystal's structure and ground state.", "Without a U, r²SCAN can turn an insulating sulfide or selenide with moments into a metal, as r²SCAN did GaV₄S₈ in our tests, though most such metals had no gap in HSE06 either.", "r²SCAN can give a metal moments that are too large, or that the real one lacks, and can choose the wrong order."], "values": {"sites": {"Sn": {"isomer_shift_mm_per_s": 3.68, "quadrupole_splitting_mm_per_s": 0.28, "Vzz_1e21_V_per_m2": -3.37, "asymmetry": 0.29, "Vzz_axis": "at 53° to its shortest bond (to Se)", "contact_hyperfine_field_T": null}}}, "structure": {"cell": {"a": 6.627, "b": 11.487, "c": 7.085, "beta": 108.57}, "sites": [["Cr", "2a", 0, 0, 0], ["Cr", "4g", 0, 0.3316, 0], ["Sn", "4h", 0, 0.1677, 0.5], ["Se", "4i", 0.2632, 0, 0.8005], ["Se", "8j", 0.2359, 0.1693, 0.2101]], "relaxed_in": "r²SCAN", "starting_structure": "a calculated one from the Alexandria database"}, "ground_state": {"method": "r²SCAN", "program": "dft", "energy_above_hull_meV_per_atom": 70, "magnetic_order": "ferromagnetic"}, "notes_on_the_results": {"notes": ["At Sn the calculation gives a contact hyperfine field of −87.4 T, counted as positive along the crystal's net spin moment.", "By Löwdin's projections, Sn's valence shell holds 1.86 s and 1.69 p electrons, of which the p orbital along the axis of Vzz holds 0.59 electrons, and the two across it 0.55 each on average. These counts move charge from anions to cations, so they compare only between sites with like neighbours, and to about 0.03 electron. In our tests an imbalance of under 0.2 electron followed the gradient poorly. In a few test crystals an s electron was worth about +3.6 mm/s of shift, and a p electron −0.4."]}, "run_times": {"this_property": ["r²SCAN single point with electric field gradients, 2 runs (11 atoms, spin-polarised): 63 s (384 k-points) and 1.9 min (800 k-points) on 16 vCPUs (AMD EPYC).", "r²SCAN single point (11 atoms, 384 k-points, spin-polarised): 55 s on 16 vCPUs (AMD EPYC).", "Together these used 62 vCPU-minutes."]}}